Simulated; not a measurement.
{"film": "amorphous In–Ga–Zn oxide (In:Ga:Zn = 5:1:6)", "defect": "one H in an oxygen vacancy", "method": "Plane-wave PAW DFT in VASP 6.6.1, with the potentials In_d, Ga_d_GW, Zn, O and H, at 450 eV, in a periodic amorphous cell of about 72 metal atoms, made self-consistent at the one k-point (¼, ¼, ¼). Each run begins with a rough one in PBEsol, which in a charged cell gives a BRMIX warning, as it starts from neutral atoms. Every run is a single point at a structure that r²SCAN relaxed in our DFT code, in a cell that a learned potential had quenched. A defect's structure is a minimum from a search about one site. It needn't be the lowest there, nor its charge the stable one. The cell has one defect for about 100 O, and a uniform background cancels any charge. Its O are matched to the perfect film's by the least movement, which also names any vacant site, and a distance from the defect is from the nearest of that site and its H. r²SCAN and LAK are meta-GGAs, and HSE06 is a screened hybrid. A quadrupole coupling, as NMR sees it, is C_Q = eQV_zz/h, where V_zz is the largest principal value in size of the electric field gradient at the nucleus, with the atoms at rest and no spin. η is that tensor's asymmetry, from 0 to 1, and near 1 the sign of C_Q means little. Q is 2.85783 for ²H, −25.58 for ¹⁷O, 772 for ¹¹⁵In, 107 for ⁷¹Ga and 122 for ⁶⁷Zn, in mb (Pyykkö, Mol. Phys. 116, 1328, 2018), the last good to 8%. The cores are frozen, so their polarisation is left out. The atoms described are any H, any hydroxyl's O, the nearest metal to any H on metal and, where electrons are trapped, the nearby metal or pair of metals whose spheres gain most s electrons in r²SCAN. Beside an H, those must also match the metals that hold the electrons in our DFT code. If that leaves no O or no metal, the most changed one is added, which is that within 4 Å whose 1s level the defect moves most, up or down. In, Ga and Zn count as bonded to O within 2.65, 2.35 and 2.5 Å, and to H within 2.45, 2.2 and 2.25, and H to O within 1.3.", "film's_making": "The film is modelled by 7 cubic, periodic and stoichiometric cells of 162 atoms, with no surface and no hydrogen of their own. A learned potential cooled each from a melt, at 10 K/ps from 1,900 to 700 K, at no pressure. 1 more of this film's cells was dropped for beginning to crystallise. r²SCAN relaxed the cells to zero pressure, though a cube keeps a shear stress of about 1 GPa, and aged them: it put a vacancy (neutral, and +2) or a proton at each O, or a hydride beside each metal atom, relaxed, undid that and relaxed again, and kept any form that was over 0.04 eV lower with no O–O or metal–metal bond. A wider search can still find lower ones. A sputtered or ALD film isn't made so, and its structure may differ.", "known_errors": "Against PySCF's r²SCAN with all electrons in 11 small molecules, the gradients at In, Ga and Zn were on average 10 to 12% too small with the usual potentials, and 2 to 4% with semicore ones, which free the next s and p shells. With either they were about 4% too small at O, and 3% too large at H. In four cells of amorphous InGaZnO₄, semicore potentials raised In's by 10%, Ga's by 9% and Zn's by 4%. No value here is corrected for that. In five defects' cells with the usual potentials, a cutoff of 600 eV or four k-points moved an element's in r²SCAN by under 1% on average. No larger cell was tried, and no second code has repeated a film.", "lab_check": "Against seven measured couplings of Zn, Ga and O in crystalline oxides and hydroxides, r²SCAN's median miss was 20%, which misses our bar of 15%, LAK's 20% and HSE06's 18%. r²SCAN's were 20 to 26% too small at three Ga, 43% at the one Zn, and up to 17% too large at three O. With semicore potentials, which we tried afterwards, its median miss was 18%. We found none at In or H, or in a film.", "series": "Quadrupole couplings: single H atoms in oxygen vacancies in amorphous In–Ga–Zn oxide (In:Ga:Zn = 5:1:6)", "cell": {"name": "cell 6, site 120", "atoms_with_no_defect": "In30 Ga6 Zn36 O90", "side_Å": 12.75, "film's_density_g/cm³": 6.14}, "charge": "−1", "hydrogen_is": "H on metal", "metals_about_the_vacant_site_in_the_perfect_film": "In2Zn2", "atoms_within_4_Å_of_the_defect_or_described_below,_by_their_numbers_in_this_cell,_xyz_in_Å": "the vacant site: 0.63 -0.13 0.23; H 161: 0.00 0.00 0.00; Zn 42: -1.48 0.20 0.87; In 4: 0.43 0.28 -1.74; Zn 37: 1.25 -0.54 2.09; In 10: 2.67 -1.33 0.07; O 96: -0.80 -1.08 2.19; O 87: -1.23 1.88 -1.43; O 86: 1.09 -2.84 0.08; O 110: -1.00 -1.52 -2.18; O 147: 1.85 1.99 -1.46; O 100: 2.60 -0.62 -1.98; O 108: -2.98 -0.39 -0.22; Zn 67: -0.47 -2.81 1.34; O 152: -1.82 1.85 1.82; O 77: 1.19 1.08 3.12; Zn 70: -2.37 -2.17 -0.84; Zn 55: -0.06 2.40 2.53; O 85: 0.02 3.64 0.97; In 0: -1.79 3.33 0.06; O 90: 2.05 -1.92 3.26; O 72: 0.23 0.95 -3.70; In 23: 3.81 1.35 -1.49; In 20: -3.38 1.22 -1.59", "about_this_form": ["In r²SCAN this form's highest filled level lies over the conduction edge or within 0.3 eV of it, so in a larger cell the band may take its electrons.", "Its H is bonded as at charge +1, and metals nearby trap the two further electrons. Except in Ga-rich films with no In, such forms nearly always lie over their site's form at +1 in HSE06, even with the Fermi level at the conduction edge."], "nuclei": [{"nucleus": "²H of atom 161", "is": "an H on metal", "neighbours_(and_how_many_O_each_metal_has)": "Zn at 1.73 Å (3 O), In at 1.81 Å (5 O); nearest O at 2.57 and 2.67 Å", "C_Q_MHz": {"r²SCAN": 0.065, "LAK": 0.067, "HSE06": 0.067}, "η": {"r²SCAN": 0.33, "LAK": 0.33, "HSE06": 0.32}}, {"nucleus": "¹⁷O of atom 90", "is": "the most changed O within 4 Å", "neighbours_(and_how_many_O_each_metal_has)": "Zn at 1.96 Å (5 O), Zn at 1.98 Å (3 O), Zn at 1.99 Å (5 O), Zn at 2.30 Å (5 O), Zn at 2.44 Å (5 O)", "from_the_defect_Å": 3.79, "in_the_perfect_film": "Zn at 1.93 Å (4 O), Zn at 2.02 Å (4 O), Zn at 2.05 Å (5 O), In at 2.16 Å (6 O)", "moved_from_there_Å": 1.38, "in_the_perfect_film_in_r²SCAN": {"C_Q_MHz": 2.51, "η": 0.49}, "C_Q_MHz": {"r²SCAN": -1.77, "LAK": -1.7, "HSE06": -1.86}, "η": {"r²SCAN": 0.63, "LAK": 0.61, "HSE06": 0.6}}, {"nucleus": "⁶⁷Zn of atom 42", "is": "the nearest metal to an H on metal", "neighbours": "O at 1.93, 1.95 and 1.96 Å; H at 1.73 Å; nearest metal Zn at 3.00 Å", "from_the_defect_Å": 1.73, "in_the_perfect_film": "O at 1.96, 1.96, 2.00 and 2.12 Å; nearest metal Zn at 2.74 Å", "moved_from_there_Å": 0.12, "in_the_perfect_film_in_r²SCAN": {"C_Q_MHz": 17.0, "η": 0.21}, "C_Q_MHz": {"r²SCAN": 20.0, "LAK": 19.9, "HSE06": 20.1}, "η": {"r²SCAN": 0.1, "LAK": 0.09, "HSE06": 0.1}}, {"nucleus": "¹¹⁵In of atom 10", "is": "a metal with a share of the trapped electrons", "neighbours": "O at 2.17, 2.17, 2.18 and 2.48 Å; nearest metal Zn at 2.59 Å", "from_the_defect_Å": 2.36, "in_the_perfect_film": "O at 2.09, 2.11, 2.16, 2.17, 2.31 and 2.40 Å; nearest metal Zn at 2.90 Å", "moved_from_there_Å": 0.24, "s_electrons_gained_in_r²SCAN": 0.22, "in_the_perfect_film_in_r²SCAN": {"C_Q_MHz": -158, "η": 0.89}, "C_Q_MHz": {"r²SCAN": -269, "LAK": -288, "HSE06": -288}, "η": {"r²SCAN": 0.32, "LAK": 0.29, "HSE06": 0.3}}], "other_atoms_within_4_Å": {"columns": "the atom (and its neighbours), its distance from the defect in Å, C_Q in MHz in the perfect film in r²SCAN, the same here in r²SCAN, LAK and HSE06, and η here in r²SCAN", "rows": ["In 4 (5 O and 1 H, was 6 O) 1.81 -329 -321 -322 -334 0.35", "Zn 37 (3 O, was 4 O) 2.00 22.0 -15.0 -15.0 -15.4 0.61", "O 96 (Zn4) 2.57 -2.00 -2.25 -2.14 -2.32 0.38", "O 87 (In4) 2.67 1.80 -2.12 -1.93 -2.27 0.10", "O 86 (In2Zn2, was In2Zn) 2.75 4.06 3.41 3.11 3.54 0.39", "O 110 (In2Zn2) 2.84 -1.21 -1.51 -1.42 -1.64 0.82", "O 147 (In3) 2.98 4.59 4.75 4.39 5.00 0.21", "O 100 (In4) 2.99 -3.40 -3.89 -3.58 -4.09 0.29", "O 108 (InZn3) 3.02 -2.25 -1.90 -1.84 -1.99 0.51", "Zn 67 (4 O) 3.10 15.9 11.1 11.4 11.2 0.27", "O 152 (In2Zn2) 3.17 -2.31 -2.21 -2.10 -2.33 0.32", "O 77 (Zn4) 3.19 3.02 2.16 -2.04 2.33 0.96", "Zn 70 (4 O) 3.32 -8.2 -10.8 -11.0 -11.2 0.22", "Zn 55 (4 O) 3.48 18.3 17.8 18.1 -18.6 0.98", "O 85 (InGaZn) 3.77 5.04 5.03 4.59 5.27 0.34", "In 0 (5 O) 3.78 277 -265 -262 -281 0.99", "O 72 (In2Ga) 3.83 4.66 4.64 4.30 4.85 0.46", "In 23 (5 O) 3.91 -121 -123 -121 -129 0.67", "In 20 (6 O) 3.93 249 250 246 261 0.54"]}, "run_times": ["r²SCAN ground state, with core levels and field gradients, in VASP, 2 runs (162 atoms): 324 to 634 s each on 16 vCPUs (AMD EPYC, Intel Xeon).", "LAK ground state, with core levels and field gradients, in VASP (162 atoms): 892 s on 16 vCPUs (AMD EPYC).", "HSE06 ground state, with core levels and field gradients, in VASP (162 atoms): 2,130 s on 16 vCPUs (AMD EPYC)."]}